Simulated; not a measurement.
{"formula": "C14H10ClP", "space_group": "P2_1", "property": "Bader charges", "method": {"name": "r²SCAN+rVV10, with Bader's analysis of the density", "program": "our DFT code", "known_error": "In our tests on over 100 crystals, our DFT code's and VASP's mean charges of an element differed by 0.01 e in the median, and by about 0.3 e at most, in perchlorates, where our DFT code's match a calculation with all the electrons."}, "notes": ["Sites are numbered by element in the order of the structure's list, and are given only where an element's atoms differ by 0.05 e or more.", "A Bader charge is not an oxidation state: in a salt it's usually smaller, and in an alloy it also counts how the atoms share the space.", "Our own script averages the atoms' charges, and gives any maximum of the density on a bond between two like atoms of a non-metal or metalloid to those atoms.", "The remaining notes are on the crystal's structure and ground state.", "In a crystal of molecules, the gap in r²SCAN+rVV10 was typically 35 to 45% narrower than by G₀W₀ in our tests."], "structure": {"cell": {"a": 8.275, "b": 5.994, "c": 11.56, "beta": 109.14}, "sites": [["C", "2a", 0.045, 0, 0.2788], ["C", "2a", 0.0703, 0.8402, 0.6052], ["C", "2a", 0.0957, 0.3504, 0.3903], ["C", "2a", 0.1193, 0.4885, 0.7149], ["C", "2a", 0.1424, 0.8296, 0.2306], ["C", "2a", 0.1516, 0.1824, 0.33], ["C", "2a", 0.1703, 0.8744, 0.014], ["C", "2a", 0.1768, 0.6617, 0.6581], ["C", "2a", 0.2033, 0.9369, 0.1346], ["C", "2a", 0.2462, 0.9971, 0.9424], ["C", "2a", 0.3084, 0.1203, 0.1841], ["C", "2a", 0.3265, 0.1487, 0.3176], ["C", "2a", 0.351, 0.1783, 0.9914], ["C", "2a", 0.3821, 0.2427, 0.1131], ["H", "2a", 0.0823, 0.6668, 0.2088], ["H", "2a", 0.0896, 0.7316, 0.9761], ["H", "2a", 0.116, 0.9711, 0.5589], ["H", "2a", 0.1799, 0.486, 0.4347], ["H", "2a", 0.2008, 0.3471, 0.7526], ["H", "2a", 0.2245, 0.9468, 0.8484], ["H", "2a", 0.3054, 0.6553, 0.6533], ["H", "2a", 0.4123, 0.27, 0.9363], ["H", "2a", 0.4256, 0.2615, 0.3713], ["H", "2a", 0.4637, 0.3843, 0.1506], ["P", "2a", 0.3341, 0.8525, 0.3759], ["Cl", "2a", 0.4628, 0.2047, 0.6682]], "relaxed_in": "r²SCAN+rVV10", "starting_structure": "a measured one from the Crystallography Open Database"}, "values": {"mean_charges_e": {"C": -0.09, "H": 0.06, "P": 1.18, "Cl": -0.6}, "charges_of_unlike_sites_e": {"C1": -0.07, "C2": -0.04, "C3": -0.03, "C4": -0.01, "C5": -0.35, "C6": -0.08, "C7": -0.03, "C8": -0.04, "C9": -0.04, "C10": -0.05, "C11": -0.04, "C12": -0.37, "C13": -0.04, "C14": -0.02}, "mean_basin_volumes_Å3": {"C": 11.0, "H": 6.5, "P": 18.7, "Cl": 30.8}}, "ground_state": {"method": "r²SCAN+rVV10", "program": "our DFT code", "energy_above_hull_meV_per_atom": 185, "magnetic_order": "none"}, "run_times": {"this_property": ["Our DFT code, r²SCAN+rVV10 single point with Bader charges (52 atoms, 80 k-points): 40 s on 16 vCPUs (Intel Xeon)."]}}